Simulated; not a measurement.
{"formula": "Sr4BiAs2", "space_group": "I-42d", "property": "electric field gradients and quadrupole couplings", "method": {"name": "r²SCAN+rVV10", "program": "dft", "known_error": "In our tests on 74 crystals, 83 quadrupole couplings of various elements lay typically 10% from the measured ones, and within 25% four times in five, though small ones can be far off."}, "notes": ["The gradients are for atoms at rest. Vzz is the tensor's principal value of largest size. A coupling is the size of eQVzz/h, for the isotope's tabulated quadrupole moment Q (Stone, IAEA, INDC(NDS)-0833, 2021, and for Bi arXiv:2503.19488). The gradients are calculated with harder PAW data than usual, which can change the gradients at elements other than Bi by about a tenth.", "Spin–orbit coupling is left out, which can move the gradients at and beside Bi. In our tests it moved some heavy elements' by next to nothing, and Bi's in Bi₂Se₃ by over half."], "caution": "Some of these results are doubtful; see the notes after them.", "structure": {"cell": {"a": 9.688, "c": 9.58}, "sites": [["Sr", "16e", 0.0731, 0.1732, 0.3134], ["Bi", "4a", 0, 0, 0], ["As", "8d", 0.3734, 0.25, 0.125]], "relaxed_in": "r²SCAN+rVV10", "starting_structure": "a calculated one from the Alexandria database"}, "values": {"sites": {"Sr": {"Vzz_1e21_V_per_m2": -2.74, "asymmetry": 0.78, "isotope": "87Sr", "quadrupole_coupling_size_MHz": 20.2, "highest_NQR_line_MHz": 3.19}, "Bi": {"Vzz_1e21_V_per_m2": 10.7, "asymmetry": 0.0, "Vzz_axis": "along c", "isotope": "209Bi", "quadrupole_coupling_size_MHz": 110, "highest_NQR_line_MHz": 18.3}, "As": {"Vzz_1e21_V_per_m2": -5.59, "asymmetry": 0.39, "isotope": "75As", "quadrupole_coupling_size_MHz": 42.0, "highest_NQR_line_MHz": 21.5}}}, "ground_state": {"method": "r²SCAN+rVV10", "program": "dft", "energy_above_hull_meV_per_atom": 62, "magnetic_order": "none"}, "notes_on_the_results": {"notes": ["By Löwdin's projections, Bi's p orbital along the axis of Vzz holds 1.25 electrons, and the two across it 1.28 each on average. These counts move charge from anions to cations, so they compare only between sites with like neighbours, and to about 0.03 electron. In our tests an imbalance of under 0.2 electron followed the gradient poorly.", "At Sr and As, a coarser mesh of k-points may change the gradient by up to a quarter, or by 0.04 × 10²¹ V/m² where it is small.", "The remaining notes are on the crystal's structure and ground state.", "Spin–orbit coupling takes the ground state's density of states at the Fermi level from 0.81 to 0.60 per eV per atom. So large a change may come from a sharp peak, and is then unreliable."]}, "run_times": {"this_property": ["r²SCAN+rVV10 single point with electric field gradients, 2 runs (14 atoms, 800 eV cutoff): 44 s (8×8×8 k-mesh) and 51 s (192 k-points) on 16 vCPUs (AMD EPYC).", "r²SCAN+rVV10 single point (14 atoms, 192 k-points): 20 s on 16 vCPUs (AMD EPYC).", "Together these used 31 vCPU-minutes."]}}